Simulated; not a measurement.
{"formula": "YPd2Zn3", "space_group": "P6/mmm", "property": "optical response and colour of a metal", "method": {"name": "r²SCAN", "program": "dft", "known_error": "In our tests on 21 metals, its reflectance near 633 nm missed the measured one by 4 percentage points in the median, but by 19 to 28 in copper, TiN and AuAl₂, and in an earlier test by 38 in VN."}, "notes": ["The spectrum is that of independent particles, without local fields or spin–orbit coupling. The free electrons' damping isn't calculated, but taken as 0.1 eV. The transitions between bands are smeared by 0.1 eV, and their lifetimes, which would smooth peaks and dips, are left out.", "A reflectance is a flat surface's at normal incidence, and the colour is that of its mirror reflection in daylight. They and ε are means over polarisations. The film is free-standing and has that mean ε, and the sunlight is AM1.5G. The sphere is far smaller than the wavelength, and a value for a range is a mean over photon energy.", "The lowest plasmon is taken as the first energy at which ε₁ rises through zero with an ε₂ under 2, or under 5 if that zero is sharp. The strongest peak of energy loss can lie far higher. Over 8 eV ε₁ often grazes zero, so the plasmon can be many eV wide, and another zero could have counted. Its energy hasn't been tested against measurement."], "values": {"unscreened_plasma_energy_of_free_electrons_eV": 6.2, "least_unscreened_plasma_energy_over_polarisations_eV": 5.57, "polarisation_of_plasmon_and_onset": "along c", "lowest_plasmon_eV": 12.02, "interband_onset_eV": null, "reflectance_percent": {"450 nm": 38, "550 nm": 64, "633 nm": 71, "650 nm": 72}, "permittivity_at_633_nm": {"ε1": -11, "ε2": 8.6}, "interband_ε2": {"0.5 eV": 55, "0.75 eV": 31, "1 eV": 27, "1.25 eV": 23, "1.5 eV": 13, "2 eV": 7.8, "3 eV": 7.9, "5 eV": 6.4}, "plasmonic_quality_−ε1/ε2_at_633_nm": 1.3, "colour_CIELAB": {"L*": 83, "a*": 1, "b*": 23, "C*": 23}, "sunlight_absorbed_by_an_opaque_piece_percent": 30, "daylight_through_a_10_nm_film_percent": 48, "width_of_hyperbolic_range_eV": 0.0, "absorption_of_a_small_sphere_in_water_um2_per_um3": {"400 to 700 nm": 31, "700 to 1350 nm": 3.5}, "mean_interband_ε2_from_800_to_2500_nm": 27}, "structure": {"cell": {"a": 5.218, "c": 4.302}, "sites": [["Y", "1a", 0, 0, 0], ["Pd", "2c", "1/3", "2/3", 0], ["Zn", "3g", 0.5, 0, 0.5]], "relaxed_in": "r²SCAN", "starting_structure": "a calculated one from the Open Quantum Materials Database"}, "ground_state": {"method": "r²SCAN", "program": "dft", "energy_above_hull_meV_per_atom": 0, "magnetic_order": "none"}, "notes_on_the_results": {"notes": ["The free electrons' plasma energy is 6.20 eV (5.6 across c and 7.3 along c). The plasmon is given for light polarised along c, where the crystal conducts best. That polarisation's ε₁ first rises through zero at 3.07 eV, but with an ε₂ of 5.6 that is too damped to count as a plasmon. The lowest zero that is sharp, or has little loss, is the plasmon at 12.02 eV.", "Up to 8 eV, the mean ε₂ of the transitions between bands has a local peak of 9.5 at 4.1 eV. For light polarised along c, the ε₂ of the transitions between bands is already over 1 at 0.3 eV, the lowest energy that is looked at, so no onset is given. A clear window, in which it stays under 1 just above the plasmon, is looked for only where the plasmon lies under 5 eV.", "At 633 nm, by axis, ε is −9.5 + 9.0i across c and −13 + 7.7i along c. Depending on the polarisation, it reflects 68% across c and 78% along c, a contrast of 10 points.", "Between 0.5 and 5 eV, a small sphere of it in water absorbs with its most prominent peak at 2.65 eV, where its cross-section for each volume is 43 μm² per μm³ and ε is −4.0 + 4.2i for the polarisation that absorbs most. By 5 eV that cross-section has risen further, to 84. The sphere's plasmon needs ε₁ near −3.5 and a small ε₂.", "From 6.59 eV to 7.30 eV, ε₁ is negative for one polarisation and positive for another, and that is the widest of several such stretches. But to count as hyperbolic it has to be larger in size than ε₂ in both, and no such range is 0.05 eV wide. Within that stretch it comes nearest at 6.92 eV, where ε is 0.63 + 3.9i across c and −0.61 + 2.4i along c."]}, "run_times": {"this_property": ["r²SCAN single point with independent-particle optics (6 atoms, 810 k-points, 89 bands, k·p interpolation between the k-points): 50 s on 4 vCPUs (AMD EPYC)."]}}